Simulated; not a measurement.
{"formula": "C16H28N2O4", "space_group": "P-1", "property": "refractive index and optical absorption", "method": {"name": "r²SCAN+rVV10 by independent particles, moved to HSE06's gap, without excitons, local fields, phonons or spin–orbit coupling", "program": "dft", "known_error": "In our tests on three crystals of molecules or rare-gas atoms the refractive index was 6 to 9% too high, partly because their relaxed cells are denser than the measured ones."}, "notes": ["Local fields, which are strong in a molecule or a molecular ion, would lower the index most along its bonds, and can halve the birefringence, though they hardly changed a carbonate's.", "The onsets rest on HSE06's gap, which is too narrow in such crystals, and leave out excitons, which lower a real edge and so take back much of that error, or reverse it. In our two tests, that gap lay 0.3 and 0.4 eV above the measured edge of absorption.", "Coordinates of k are in the reciprocal axes of the conventional cell.", "The remaining notes are on the crystal's structure and ground state.", "In a crystal of molecules, the gap in r²SCAN+rVV10 was typically 35 to 45% narrower than by G₀W₀ in our tests."], "values": {"refractive_index_at_long_wavelengths": 1.65, "electronic_permittivity": 2.71, "refractive_index_at_589_nm": 1.67, "refractive_index_at_589_nm_by_polarisation": {"at 51° from a": 1.57, "at 37° from b": 1.7, "at 29° from c": 1.74}, "birefringence_at_long_wavelengths": 0.147, "birefringence_at_589_nm": 0.167, "abbe_number": 34, "onset_of_direct_absorption_at_1_per_μm_eV": 4.49, "onset_above_band_gap_eV": 0.0, "onset_of_direct_absorption_at_10_per_μm_eV": 4.5, "direct_absorption_at_589_nm_per_μm": 0, "efficiency_of_an_ideal_solar_cell_0.5_μm_thick_by_direct_absorption_percent": 0.0}, "structure": {"cell": {"a": 6.816, "b": 7.242, "c": 9.404, "alpha": 105.78, "beta": 105.08, "gamma": 106.12}, "sites": [["C", "2i", 0.0197, 0.4028, 0.302], ["C", "2i", 0.0403, 0.9578, 0.7754], ["C", "2i", 0.0652, 0.8849, 0.2328], ["C", "2i", 0.2328, 0.2788, 0.4748], ["C", "2i", 0.3383, 0.1207, 0.4762], ["C", "2i", 0.4012, 0.5468, 0.1096], ["C", "2i", 0.4478, 0.6753, 0.0267], ["C", "2i", 0.4534, 0.3698, 0.084], ["H", "2i", 0.0475, 0.6116, 0.821], ["H", "2i", 0.0606, 0.271, 0.8207], ["H", "2i", 0.116, 0.6248, 0.654], ["H", "2i", 0.119, 0.9794, 0.8992], ["H", "2i", 0.1127, 0.2569, 0.5334], ["H", "2i", 0.1387, 0.5602, 0.3723], ["H", "2i", 0.1679, 0.9804, 0.723], ["H", "2i", 0.179, 0.895, 0.1685], ["H", "2i", 0.309, 0.2649, 0.2187], ["H", "2i", 0.3569, 0.4357, 0.5393], ["H", "2i", 0.323, 0.5838, 0.1944], ["H", "2i", 0.4143, 0.1326, 0.5972], ["H", "2i", 0.4114, 0.8149, 0.0485], ["H", "2i", 0.4653, 0.1466, 0.4237], ["O", "2i", 0.1799, 0.9154, 0.3925], ["O", "2i", 0.4119, 0.2391, 0.1614], ["N", "2i", 0.1247, 0.2537, 0.3098]], "relaxed_in": "r²SCAN+rVV10", "starting_structure": "a measured one from the Crystallography Open Database"}, "ground_state": {"method": "r²SCAN+rVV10", "program": "dft", "energy_above_hull_meV_per_atom": 166, "magnetic_order": "none"}, "notes_on_the_results": {"notes": ["Every transition is moved up by 0.86 eV, which makes the least direct gap 4.49 eV, as in HSE06. That is also its band gap, to within 0.02 eV.", "The transition across r²SCAN+rVV10's least direct gap, at the zone-boundary point k = (0.5, 0, 0), is weak: its Kane energy 2|p|²/m is 0.52 eV, as a mean over polarisations. The first transition at that point whose mean Kane energy is 1 eV or more lies 1.70 eV higher. But absorption is strong just above that gap, so the transition across the least direct gap doesn't describe the edge.", "Some polarisation reaches 1 per μm at 4.49 eV, and each has done so by 5.98 eV. But they don't all reach it at once until 6.14 eV.", "Up to 11 eV, the mean ε₂, smoothed by 0.1 eV, has 5 peaks, of which the lowest in energy and the most prominent are 1.7 at 4.6 eV, 1.8 at 5.4 eV, 2.0 at 6.2 eV and 1.7 at 7.0 eV.", "The remaining notes are on the crystal's structure and ground state.", "Its volume ends 6% smaller than in the measured structure from which it began. The calculation leaves out thermal and zero-point expansion."]}, "run_times": {"this_property": ["HSE06 single point with band energies (50 atoms, 18 k-points, bands at 6 k-points): 24 s on 16 vCPUs (AMD EPYC).", "r²SCAN+rVV10 single point with independent-particle optics (50 atoms, 48 k-points, 170 bands, k·p interpolation between the k-points): 24 s on 16 vCPUs (AMD EPYC).", "r²SCAN+rVV10 single point with independent-particle optics (50 atoms, 48 k-points, 1 k-point for the optics, 71 empty bands): 21 s on 16 vCPUs (AMD EPYC).", "Together these used 18 vCPU-minutes."]}}